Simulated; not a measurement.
{"formula": "Zn4Te3Se", "space_group": "P-43m", "property": "vacancy", "of": {"defect": "Te vacancy", "charge": 0}, "method": {"name": "r²SCAN+rVV10 supercell, relaxed in a fixed cell", "program": "dft", "known_error": "In 25 pure metals the vacancy's energy was 0.3 eV from the measured one on average and up to 1.1 eV off, and five vacancies other than O's in compounds with a gap were 0.2 to 1.1 eV too low; no alloy or metallic compound was checked, and of magnetic compounds only two oxides, whose O vacancies were 0.3 and 0.9 eV too high."}, "notes": ["It is in a supercell of 64 atoms that repeats every 11.9 Å.", "In the compound the chemical potential of Te is at most its element's, and wherever it is lower, the vacancy costs less by as much.", "Only the neutral defect was calculated, though in a crystal with a gap a charged one may cost less.", "The values leave out spin–orbit coupling.", "The remaining notes are on the crystal's structure and ground state.", "The gap in r²SCAN+rVV10 is typically 20 to 30% too narrow, by our tests.", "With spin–orbit coupling a gap in r²SCAN+rVV10 is usually too narrow, so it needn't be nearer the real one than the gap without."], "structure": {"cell": {"a": 5.974}, "sites": [["Zn", "4e", 0.2406, 0.2406, 0.2406], ["Te", "3c", 0, 0.5, 0.5], ["Se", "1a", 0, 0, 0]], "relaxed_in": "r²SCAN+rVV10", "starting_structure": "an ordered model of a disordered alloy, made by putting other elements into a structure from the Materials Project or the Crystallography Open Database and relaxing it with the learned potential PET-OMat"}, "values": {"formation_energy_with_its_atom_put_in_its_element_eV": 3.4, "the_same_with_no_atom_moved_eV": 4.38, "element_as": "trigonal Te (space group P3_121)", "change_of_net_moment_muB": 0.0}, "ground_state": {"method": "r²SCAN+rVV10", "program": "dft", "energy_above_hull_meV_per_atom": 18, "magnetic_order": "none"}, "notes_on_the_results": {"notes": ["Relaxing moves the nearest atoms: 4 Zn by between 0.75 Å inwards and 0.44 Å outwards. The only distance that shortens by 0.4 Å or more, to under 3.6 Å, is Zn–Zn, from 4.23 to 2.51 Å.", "The crystal's gap in r²SCAN+rVV10 is 1.58 eV, and the vacancy leaves no level deep in it, and no free electrons or holes. Its filled levels lie in the valence band or near it, so any electrons that it frees lie that low, which doesn't rule out a deep donor.", "A learned potential (PET-OMat) gave DFT its first guess. It also pushed the atoms around this vacancy to look for other minima, and the lowest that it reached in that way led DFT to the form that counts. Such a search can miss a still lower one. Also relaxed: the same site from its first guess, 0.42 eV higher (its largest move is Zn's 0.47 Å)."]}, "run_times": {"this_property": ["The learned potential PET-OMat, relaxations of a supercell with a vacancy (63 atoms, 1 defect position): 45 s on 16 vCPUs (Intel Xeon).", "r²SCAN+rVV10 relaxation in a fixed cell, 4 runs (4 k-points): from 34 s (63 atoms, 5 steps) to 40 s (64 atoms, 5 steps) on 16 vCPUs (AMD EPYC), summing to 2.5 min.", "r²SCAN+rVV10 single point, 7 runs (63 atoms): from 29 s (4 k-points, spin-polarised) to 63 s (3×3×3 k-mesh) on 16 vCPUs (AMD EPYC), summing to 4.4 min.", "r²SCAN+rVV10 single point, 2 runs: 10 s (8 atoms, 6×6×6 k-mesh) and 41 s (63 atoms, 4 k-points) on 4 vCPUs (AMD EPYC).", "Together these used 2.1 vCPU-hours.", "Its runs, timed or not, include those on the perfect crystal, but not any shared ones behind its element's energy."]}}